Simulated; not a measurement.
{"kind": "the pinning of a ferroelectric domain wall by a point defect", "material": "HfO₂", "phase": "the polar orthorhombic phase (Pca2₁), with its long axis a, its polar and spacer layers of oxygen stacked along b, and its polar axis c. Its non-polar parent is taken as the cubic fluorite", "condition": "on its own relaxed lattice", "wall": "head-to-tail 90° wall on (011), a twin that exchanges b and c, by the operation (a,c,b)", "domains": "B is A under the operation (a,c,b) about a cation's site of the cubic fluorite. The tetragonal pattern is the oxygen columns' alternating shift along a.", "route": "As the wall moves, each oxygen stays within its own tetrahedron of cations.", "defect": "Zr in place of Hf, neutral", "site": "at (0, 0, 0) of the non-polar parent's cell", "method": "Plane-wave PAW DFT at 0 K, with no applied field and no zero-point energy, in our DFT code, whose builds are named with the runs below. The main method is r²SCAN+rVV10, on whose forces the structures were relaxed. The periodic cell has 264 sites and two walls, and is 39 Å long. Its vectors are held at the clean cell's, midway through a step. The defect repeats every 8.8 Å along the wall, one to 74 Å², and every energy is for that area. One wall was put at 4 places, 3.6 Å apart. At each, the defect began on its own site, wherever the switching had carried that, and its diffusion wasn't searched. Deep in a domain the defect lies 11.8 Å or more from either wall. Each time DFT relaxed it, the learned potential PET-MAD then relaxed 11 shaken copies, and DFT tried the lowest other forms that it found, and those from the wall's other places, if any. PET-MAD also relaxed up to 10 starts each time with one nearby oxygen moved by about 1 Å. DFT tried up to three low forms from those, and any like forms from the other places, short of a hop, which lowered none of the structures. A wall's stated distance leaves out any slide or lean of under a fifth of a step. At its lowest place, the host's moves and any empty site count from a clean cell whose wall lies only about there, which can shift them by 0.1 Å or more. A climbing elastic band joins each place to the next. It began on the clean wall's path, and on another too where PET-MAD found a lower one from other orders of the moving rows. The values in r²SCAN, PBEsol, LDA and HSE06 are single points on the main method's structures, stretched to each one's own lattice, which tend to agree better than separate relaxations would. Our DFT code's energies are on a shifted 2×2×1 k-mesh, at a cutoff of 540 eV (510 in HSE06). Its search for lower electronic states was on for each of those points, which were closed shells, without spin.", "numerical_checks": "For 55 cases in AlN, GaN and ZnO, a cell of 1.5 or 2 times the area, with longer columns, changed 54 bindings by 0.012 eV on average (7% of their mean size, and 0.15 eV at most, though some under 0.04 eV rose by half or more), and one by 0.22 eV, or 46% (GaN's N vacancy with a charge of +3, which took another form in the wider cell). But the barrier through the defect, less the clean wall's, fell in 46 of the 47 that have one, on average by about 100% of its mean size, and in nine enough to change its sign. For three defects in PbTiO₃, at 2.25 times the area, those two changes were 27% and 87%. For six at HfO₂'s Pbca wall, at twice the area, they were 7% and 104%, and for a charged vacancy the second changed sign. At another of HfO₂'s (010) walls three bindings fell by 8 to 38%, most for a charged vacancy that had held the wall partway through a step. So barriers, and such bindings, hold only for the cell that is named. Other walls of fluorites, and the niobates, hadn't been compared so. In 16 cases VASP's bindings on the same structures differed by 4% on average. Three times as many shaken copies changed none of 15 defects in AlN, HfO₂ and PbTiO₃ by over 1 meV, but shakes can miss a lower form altogether. Only fluorites can have had such starts, and the method says if they did. ", "series": ["The head-to-tail 90° wall on (011), a twin that exchanges b and c, by the operation (a,c,b), moving so that each oxygen stays within its own tetrahedron of cations, in HfO₂, on its own relaxed lattice, with a defect at (0, 0, 0) of the non-polar parent's cell, in a supercell of 264 sites, changing the defect", "The head-to-tail 90° wall on (011), a twin that exchanges b and c, by the operation (a,c,b), moving so that each oxygen stays within its own tetrahedron of cations, with Zr in place of a cation, neutral, at (0, 0, 0) of the non-polar parent's cell, in a supercell of 264 sites, changing the crystal"], "lab_check": "No measured wall energy, barrier or binding energy was found for HfO₂ or ZrO₂, so these values are unchecked. Of the first twelve 180° walls calculated in Hf₀.₅Zr₀.₅O₂, the main method's lowest is the one that is locally Pbca, which is the one that has been imaged (PMC8814215). That is a weak test, since earlier calculations agree. A preprint's line scans find more La at two of HfO₂'s walls than in the domains (arXiv:2603.15041), and our mark, set beforehand, was that La paired with a vacancy binds by over 0.05 eV at more than half of the walls. It does so at four of the six that were calculated, one of them by only 0.07 eV, and the other two give no binding, since the vacancy hops. That too is weak, as it tests only a sign, and our rule for telling a hop was settled after those runs.", "frame": "The wall lies in the xy plane, with the domain A above it and B below, and a step moves it upwards, so that B grows. From the non-polar parent, A's cations are shifted against its anions towards +x, and B's towards −x, and at a 90° wall both towards +z as well. A row is a line of atoms along x.", "meanings": "The binding energy is how far the lowest of the wall's places lies below the defect deep in the domain that it prefers. It's about zero or negative for a defect that repels the wall. The highest climb is the largest rise from any place to a later one as the wall passes, where steps beyond those calculated are taken to have the clean barrier.", "binding_energy_eV": {"r²SCAN+rVV10": 0.002, "r²SCAN": -0.001, "PBEsol": 0.001, "LDA": 0.003, "HSE06": -0.001}, "energy_deep_in_B_less_that_deep_in_A_eV": {"r²SCAN+rVV10": 0.0, "r²SCAN": 0.001, "PBEsol": 0.001, "LDA": 0.0, "HSE06": 0.002}, "clean_wall's_barrier_eV": {"r²SCAN+rVV10": 0.069, "r²SCAN": 0.064, "PBEsol": 0.079, "LDA": 0.088, "HSE06": 0.06}, "barrier_of_the_step_through_the_defect_upwards_and_downwards_eV": {"r²SCAN+rVV10": [0.06, 0.075], "r²SCAN": [0.055, 0.071], "PBEsol": [0.071, 0.084], "LDA": [0.077, 0.092], "HSE06": [0.055, 0.065]}, "highest_climb_to_pass_the_defect_upwards_and_downwards_eV": {"r²SCAN+rVV10": [0.079, 0.081], "r²SCAN": [0.073, 0.073], "PBEsol": [0.086, 0.087], "LDA": [0.098, 0.101], "HSE06": [0.066, 0.065]}, "agreement": "Every method puts the defect's binding energy to the wall within 0.02 of zero. Every method puts the barrier of the step through the defect, as the mean of its two directions, less the clean wall's within 0.02 of zero. Every method puts the highest climb to pass the defect, in the harder direction, less the clean wall's barrier within 0.02 of zero.", "as_the_wall_passes": {"states": ["defect deep in A", "wall 6.0 Å below the defect", "top of band 1", "wall 2.4 Å below the defect", "top of band 2", "wall 1.1 Å above the defect", "top of band 3", "wall 4.7 Å above the defect", "defect deep in B"], "energies_eV": {"r²SCAN+rVV10": [0.0, 0.003, 0.079, 0.014, 0.073, -0.002, 0.066, 0.0, 0.0], "r²SCAN": [0.0, 0.004, 0.073, 0.016, 0.071, 0.001, 0.061, 0.001, 0.001], "PBEsol": [0.0, 0.003, 0.086, 0.013, 0.083, -0.001, 0.076, 0.001, 0.001], "LDA": [0.0, 0.002, 0.098, 0.012, 0.089, -0.003, 0.085, 0.001, 0.0], "HSE06": [0.0, 0.003, 0.065, 0.011, 0.066, 0.001, 0.058, 0.002, 0.002]}}, "in_r²SCAN+rVV10": {"clean_wall_energy_mJ_per_m2": 348, "single_domain": {"lattice_Å": {"a": 5.231, "b": 5.018, "c": 5.043}, "change_of_polarisation_as_the_wall_passes_by_Berry_phases_µC_per_cm2": 76.6}, "deep_in_A": {"Zr in place of Hf": {"distances_to_the_nearest_counter_ions_Å": [2.03, 2.12, 2.14, 2.15, 2.15, 2.24, 2.25, 3.24], "Bader_charge": 2.69}, "furthest_move_of_a_host_atom": "O, by 0.02 Å"}, "deep_in_B": {"Zr in place of Hf": {"distances_to_the_nearest_counter_ions_Å": [2.03, 2.13, 2.14, 2.15, 2.15, 2.24, 2.25, 3.24], "Bader_charge": 2.69}, "furthest_move_of_a_host_atom": "O, by 0.02 Å"}, "at_the_lowest_of_the_wall's_places": {"Zr in place of Hf": {"distances_to_the_nearest_counter_ions_Å": [2.04, 2.08, 2.12, 2.16, 2.18, 2.2, 2.35, 3.14], "Bader_charge": 2.69}, "furthest_move_of_a_host_atom": "O, by 0.02 Å"}}, "from_the_last_filled_level_to_the_first_empty_one_on_the_k-mesh_deep_in_A_deep_in_B_and_at_the_lowest_place_eV": {"r²SCAN+rVV10": [4.9, 4.88, 4.92], "HSE06": [6.02, 6.0, 6.06], "with_the_walls_and_no_defect": {"r²SCAN+rVV10": 4.98, "HSE06": 6.11}}, "structure_in_r²SCAN+rVV10": {"about": "The atoms within 3.9 Å of the defect at the lowest of the wall's places, in Å from it.", "atoms": ["Zr 0.000 0.000 0.000", "O -1.743 -0.966 -0.434", "O 1.622 -1.258 -0.347", "O 0.006 0.978 1.875", "O 0.447 0.636 -2.014", "O -1.374 1.680 -0.157", "O 1.721 1.366 -0.005", "O 0.171 -1.672 1.647", "O 0.006 -1.999 -2.424", "Hf 3.389 -0.288 -0.095", "Hf 1.739 2.367 -1.813", "Hf 1.875 2.314 1.827", "Hf -1.641 2.565 1.736", "Hf 0.203 -0.351 3.492", "Hf -1.650 -2.674 1.738", "O -1.744 -0.934 2.999", "Hf -0.168 -0.284 -3.696", "Hf -1.921 2.606 -1.882", "Hf -3.740 -0.292 -0.097", "Hf -1.924 -2.629 -1.884", "Hf 1.740 -2.864 -1.812", "O -1.367 -3.555 -0.157"]}, "run_times": ["r²SCAN+rVV10 relaxation of the unit cell in our DFT code, with starts or steps proposed by the learned potential PET-MAD, and its Berry phases (12 atoms): 73 s on 8 vCPUs (AMD EPYC).", "r²SCAN+rVV10 relaxations and elastic bands of a clean wall in our DFT code, with starts or steps proposed by the learned potential PET-MAD (132 atoms): 3,622 s on 8 vCPUs (AMD EPYC).", "r²SCAN+rVV10 single points in our DFT code, with a search for lower electronic states (132 atoms): 1,053 s on 8 vCPUs (AMD EPYC).", "r²SCAN+rVV10 relaxations and elastic bands of the clean wall in the defect's cell, in our DFT code, with starts or steps proposed by the learned potential PET-MAD (264 atoms): 4,125 s on 32 vCPUs (AMD EPYC).", "r²SCAN+rVV10 relaxations of the defect with the wall at one place, in our DFT code, with starts or steps proposed by the learned potential PET-MAD, 6 runs (264 atoms): 422 to 3,174 s each on 16 vCPUs (AMD EPYC, Intel Xeon).", "r²SCAN+rVV10 relaxations in our DFT code, where the defect's forms at the wall's places differed, from each other's: 5 s on 16 vCPUs (Intel Xeon 6975P-C).", "a search by the learned potential PET-MAD for forms of the defect with one anion moved far, and r²SCAN+rVV10 relaxations in our DFT code of any low ones, 6 runs: 97 to 210 s each on 16 vCPUs (AMD EPYC 9R45, Intel Xeon, Intel Xeon 6975P-C).", "r²SCAN+rVV10 elastic bands of one step of the wall, in our DFT code, with starts or steps proposed by the learned potential PET-MAD, 3 runs (264 atoms): 3,040 to 4,527 s each on 16 vCPUs (AMD EPYC, Intel Xeon).", "r²SCAN+rVV10 single points in our DFT code, with a search for lower electronic states, 2 runs (264 atoms): 2,126 to 9,976 s each on 16 vCPUs (AMD EPYC, Intel Xeon).", "r²SCAN relaxation of the unit cell in our DFT code, with starts or steps proposed by the learned potential PET-MAD, and its Berry phases (12 atoms): 61 s on 8 vCPUs (AMD EPYC).", "r²SCAN single points in our DFT code, with a search for lower electronic states, 2 runs (264 atoms): 1,973 to 6,761 s each on 16 vCPUs (AMD EPYC, Intel Xeon 6975P-C).", "PBEsol relaxation of the unit cell in our DFT code, with starts or steps proposed by the learned potential PET-MAD, and its Berry phases (12 atoms): 63 s on 8 vCPUs (AMD EPYC).", "PBEsol single points in our DFT code, with a search for lower electronic states, 2 runs (264 atoms): 509 to 1,604 s each on 16 vCPUs (AMD EPYC, Intel Xeon 6975P-C).", "LDA relaxation of the unit cell in our DFT code, with starts or steps proposed by the learned potential PET-MAD, and its Berry phases (12 atoms): 55 s on 8 vCPUs (AMD EPYC).", "LDA single points in our DFT code, with a search for lower electronic states, 2 runs (264 atoms): 508 to 1,178 s each on 16 vCPUs (AMD EPYC).", "HSE06 relaxation of the unit cell in our DFT code, with starts or steps proposed by the learned potential PET-MAD (12 atoms): 63 s on 8 vCPUs (AMD EPYC).", "HSE06 single points in our DFT code, with a search for lower electronic states, 2 runs (264 atoms): 263 to 459 s each on one H100."]}